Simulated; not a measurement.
{"formula": "PbZrO3", "space_group": "Pbam", "property": "core-level shift in X-ray photoemission", "of": {"line": "O 1s", "reference": "IrO₂, in space group 136"}, "method": {"name": "r²SCAN without spin–orbit coupling, with a core electron taken out of one atom in a supercell of 80 atoms, and the valence electrons relaxed (ΔSCF). Our own script subtracts the reference crystal's result", "program": "VASP 6.6.1, with our DFT code and pydefect 0.10.1 for a charged supercell's images", "known_error": "In our tests on 16 lines of oxides with a gap, 11 shifts were 0.4 to 1.5 eV above the measured ones, by 1.1 on average, and the others, which were Ti's and those of the narrow-gap Bi₂O₂Se, were up to 0.8 below them."}, "notes": ["The hole leaves the supercell charged. The screening part includes a correction of +0.34 eV for its periodic images, with the electrons' permittivity of 5.5 to 5.8 that our DFT code gives in r²SCAN.", "Counted from the valence band's top, as the known error's measurements of such crystals are too, a shift tells as much of that top as of the atom's charge. Counted from the Fermi level, as most spectra are, the line would lie higher by up to that top's real distance from the conduction band. The top is r²SCAN's, whose error differs between kinds of state, so a small shift between two crystals with unlike tops may be the functional's.", "The sites of O are numbered as the structure lists them, and a value without a site is the mean over its atoms.", "A positive shift is a higher binding energy than the reference's. The initial-state part is from the level's depth in the ground state, and the screening part is positive where the hole is screened less well than in the reference. Satellites, vibrations and surfaces are left out.", "The level's depth is from the crystal's own cell, and the screening part from two runs of the supercell with the same settings, with the hole and without. There the hole's atom is a species of its own, and the others may have softer PAW files.", "The reference was calculated at its measured structure.", "The remaining notes are on the crystal's structure and ground state.", "The gap in r²SCAN is typically 20 to 30% too narrow, by our tests.", "With spin–orbit coupling a gap in r²SCAN is usually too narrow, so it needn't be nearer the real one than the gap without."], "caution": "The crystal's structure or ground state is in some doubt; see the notes after the results.", "values": {"binding_energy_from_the_valence_band_top_eV": 527.89, "binding_energy_shift_eV": -2.11, "initial_state_part_eV": -3.16, "screening_part_eV": 1.05, "binding_energy_from_the_valence_band_top_by_site_eV": {"O1": 527.75, "O2": 527.94, "O3": 528.02, "O4": 527.94, "O5": 527.85}, "binding_energy_shift_by_site_eV": {"O1": -2.25, "O2": -2.06, "O3": -1.98, "O4": -2.06, "O5": -2.15}, "initial_state_part_by_site_eV": {"O1": -3.26, "O2": -3.16, "O3": -3.05, "O4": -3.13, "O5": -3.18}, "screening_part_by_site_eV": {"O1": 1.01, "O2": 1.09, "O3": 1.07, "O4": 1.08, "O5": 1.03}, "counted_from": "the valence band's top", "reference_counted_from": "the Fermi level"}, "structure": {"cell": {"a": 5.917, "b": 11.825, "c": 8.221}, "sites": [["Pb", "4g", 0.2027, 0.1302, 0], ["Pb", "4h", 0.1936, 0.1243, 0.5], ["Zr", "8i", 0.2397, 0.3762, 0.2504], ["O", "4e", 0, 0, 0.2964], ["O", "4f", 0, 0.5, 0.269], ["O", "4g", 0.1987, 0.9031, 0], ["O", "4h", 0.2233, 0.8444, 0.5], ["O", "8i", 0.0328, 0.2383, 0.2205]], "relaxed_in": "r²SCAN", "starting_structure": "a measured one from the Crystallography Open Database"}, "ground_state": {"method": "r²SCAN", "program": "our DFT code", "energy_above_hull_meV_per_atom": 34, "magnetic_order": "none"}, "notes_on_the_results": {"notes": ["The remaining notes are on the crystal's structure and ground state.", "The ground state's band edges weren't searched for again with spin–orbit coupling, so its gap with that may be too wide."]}, "run_times": {"this_property": ["Our DFT code, r²SCAN DFPT permittivity and Born charges with their ground state (40 atoms, 16 k-points, 16-point k-mesh for the density and further k-points of its own for the field's response): 35 s on 16 vCPUs (AMD EPYC).", "pydefect, image-charge correction: 2 s on 4 vCPUs (AMD EPYC).", "Its runs, timed or not, include those on its reference."]}}